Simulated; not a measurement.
{"formula": "C4O8N8Cl4", "space_group": "P2_1/c", "property": "effective masses", "method": {"name": "r²SCAN+rVV10 without spin–orbit coupling or phonons, as the bare bands' conductivity masses, averaged over each edge's carriers at 300 K", "program": "The DFT code and BoltzTraP2 26.3.1"}, "notes": ["A carrier's mass is the harmonic mean over directions.", "The distance to the next band is the least at one k-point, among the states within 0.1 eV of the edge.", "A density-of-states mass gives the effective density of states at 300 K, and can lie under the conductivity mass where a band isn't parabolic.", "Values are capped at 50 mₑ. A heavier mass is only rough, and the interpolation's noise can make it far too light.", "Coordinates of k are in the reciprocal axes of the conventional cell."], "caution": "Some of these results are doubtful; see the notes after them.", "values": {"electron_mass_mₑ": "over 50", "electron_masses_by_direction_mₑ": {"at 5° from the normal to the bc plane": 47, "along b": "over 50", "at 5° from c": "over 50"}, "electron_density_of_states_mass_mₑ": 18, "effective_density_of_conduction_states_at_300_K_per_cm3": 2e+21, "conduction_bottom_at": "Γ", "distance_to_the_next_conduction_band_eV": 0.0, "hole_mass_mₑ": 6.1, "hole_masses_by_direction_mₑ": {"at 2° from a": 2.2, "at 2° from the normal to the ab plane": 46, "along b": "over 50"}, "hole_density_of_states_mass_mₑ": 12, "effective_density_of_valence_states_at_300_K_per_cm3": 9.9e+20, "valence_top_at": "near k = (0, 0.42, 0)", "distance_to_the_next_valence_band_eV": 0.0}, "structure": {"cell": {"a": 7.729, "b": 7.004, "c": 13.313, "beta": 113.41}, "sites": [["C", "4e", 0.0307, 0.1991, 0.0842], ["C", "4e", 0.167, 0.7394, 0.4241], ["O", "4e", 0.1526, 0.0757, 0.4142], ["O", "4e", 0.1777, 0.5721, 0.7772], ["O", "4e", 0.2351, 0.6897, 0.1095], ["O", "4e", 0.4698, 0.6996, 0.0585], ["N", "4e", 0.0709, 0.0477, 0.0293], ["N", "4e", 0.1585, 0.1929, 0.6515], ["N", "4e", 0.166, 0.5643, 0.8646], ["N", "4e", 0.3055, 0.7141, 0.0441], ["Cl", "4e", 0.2543, 0.5591, 0.3702], ["Cl", "4e", 0.3836, 0.2629, 0.1723]], "relaxed_in": "r²SCAN+rVV10", "starting_structure": "a measured one from the Crystallography Open Database"}, "ground_state": {"method": "r²SCAN+rVV10", "program": "dft", "energy_above_hull_meV_per_atom": 821, "magnetic_order": "none"}, "notes_on_the_results": {"notes": ["Electrons, whose edge lies at Γ: 47.2 mₑ at 5° from the normal to the bc plane, 97 along b and 180 at 5° from c, with a harmonic mean of 81. Their density-of-states mass, with all bands and valleys, is 18.4 mₑ. At the edge's own wavevector, the next band lies 0.03 eV higher. Among the states within 0.1 eV of the edge, that vertical distance falls to zero.", "Holes, whose edge lies at a point near k = (0, 0.42, 0): 2.20 mₑ at 2° from a, 46.3 at 2° from the normal to the ab plane and 71 along b, with a harmonic mean of 6.11. Their density-of-states mass, with all bands and valleys, is 11.6 mₑ. At the edge's own wavevector, the next band lies 0.01 eV lower. Among the states within 0.1 eV of the edge, that vertical distance falls to zero.", "The gap of these bands, 1.39 eV, is well under HSE06's with spin–orbit coupling, 2.60, so their edges may be other states than the real ones, or have other shapes.", "The remaining notes are on the crystal's structure and ground state.", "In our tests on crystals of molecules, so narrow a gap in r²SCAN+rVV10 was typically 25 to 40% narrower than HSE06's, which may itself be too narrow."], "on_the_method": {"known_error": "We have no test on crystals of molecules or on bands as narrow as its electrons' and holes', whose masses depend strongly on the functional, and whose real carriers often hop as small polarons."}}, "run_times": {"this_property": ["r²SCAN+rVV10 single point with band energies, 6 runs (48 atoms, 18 k-points): from 10 s (bands at 1 k-point) to 3.1 min (bands at 320 k-points) on 16 vCPUs (Intel Xeon), summing to 8.1 min.", "BoltzTraP2, band interpolation and Boltzmann transport (48 atoms, 4 bands, 305 irreducible k-points): 2 s on 4 vCPUs (AMD EPYC).", "Together these used 2.2 vCPU-hours."]}}